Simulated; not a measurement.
{"reaction": "SnF4(AsH3) → SnF4 + AsH3", "what": "Loss of AsH3 from (arsine)tetrafluorotin as a neutral molecule, in the gas", "ligands": {"AsH3": "arsine"}, "about": "Each species is calculated as one uncharged molecule in vacuum, in its lowest form found, whatever its form in a real solid, liquid or vapour. Molecules are chosen to fill series, and some have never been made.", "series": ["Loss of AsH3 from MF4(AsH3) as a neutral molecule, in the gas", "Loss of L from SnF4L as a neutral molecule, in the gas"], "method": {"program": "The DFT code, in Gaussian basis sets, with all electrons and scalar relativity (X2C).", "structures": "Shapes, conformers and spins were searched with the learned potential OrbMol-v2. The lowest few of each spin were then relaxed in PBE0-D3(BJ), which also gave the harmonic vibrations. That used x2c-TZVPPall on C and H, and the energies' basis on other atoms.", "energies": "Single points on those structures, each with a search for lower electronic states, in x2c-TZVPPall (quadruple zeta from K on) with added diffuse functions, and with no counterpoise correction. Open shells are unrestricted, and so is a singlet where that lowers it. Each species has the spin that is lowest in ωB97M-V, which is the main method. ωB97M(2) is a double hybrid.", "CCSD(T)": "On restricted Hartree–Fock orbitals, in x2c-TZVPPall, plus MP2's change on going to x2c-QZVPPall with added diffuse functions. Hf to Hg instead have cc-pwCVTZ-PP and cc-pwCVQZ-PP, with core potentials. The valence is correlated, with any shells just under it, and the rest is frozen. It isn't extrapolated to a complete basis.", "thermal_terms": "An ideal gas at 1 bar, of rigid rotors with PBE0-D3(BJ)'s unscaled harmonic vibrations. The entropy of modes under about 100 cm⁻¹ is damped by Grimme's formula. Only one conformer counts, so entropies and free energies of floppy molecules are rough. All the methods share these terms, and the spin–orbit shift.", "charges_and_bond_orders": "Intrinsic charges and spin populations come from the DFT code's own form of intrinsic atomic orbitals, and bond orders are Wiberg–Mayer indices in similar orbitals.", "spin_orbit_coupling": "Its shift is that of self-consistent two-component PBE0, in a triple-zeta basis with spin–orbit core potentials on heavy atoms. A light degenerate radical has its first-order lowering instead, and a free F, Cl or Br atom has its hydride's shift plus that lowering (an atom's from the DFT code's built-in PBE atom)."}, "check_against_measurements": "This reaction counts as unchecked, as the check had too few cases like it. On 25 measured binding enthalpies of neutral ligands (mostly CO on transition metals, and amines and ethers on group 13), ωB97M-V is off by a mean of 13 kJ/mol (12%), and misses the marks that were set beforehand.", "check_of_the_search": "Of 139 random reactions that were searched again, with 2.5 times the effort and other random starts, 0 of 263 species and 2 of 32 saddles came out over 4 kJ/mol lower. The largest fall in a barrier was 41 kJ/mol (13%). The reaction enthalpies moved by a mean of 0.1 kJ/mol (0.04%). That leaves out 1 whose repeat hadn't ended.", "products_less_reactants": {"enthalpy_at_298_K_kJ_per_mol": {"ωB97M-V": 39.7, "PBE0-D3(BJ)": 44.5, "r²SCAN-D4": 45.6, "ωB97M(2)": 40.8, "CCSD(T)": 35.6}, "agreement": "The 5 values agree on its sign. They span 10 kJ/mol, or 25% of ωB97M-V's.", "its_parts_kJ_per_mol": {"ωB97M-V electronic energy": 46.4, "spin–orbit shift": 0.0, "PBE0-D3(BJ) zero-point energy": -6.4, "heating to 298 K": -0.3}, "PBE0-D3(BJ)_entropy_at_298_K_J_per_mol_K": 129, "ωB97M-V_Gibbs_energy_at_1_bar_kJ_per_mol": {"298 K": 1, "500 K": -27, "700 K": -54}, "D3(BJ)_dispersion's_part_of_PBE0's_value_kJ_per_mol": 8.3}, "the_broken_bond_in_PBE0-D3(BJ)": {"ligand": "AsH3", "distances_Å": {"Sn–As": 2.819}, "bond_order": 0.42, "relaxed_force_constant_N_per_m": 46, "ligand's_intrinsic_charge_e": 0.3, "ligand's_Bader_charge_e": 0.23, "electronic_energy_to_part_the_unrelaxed_fragments_kJ_per_mol": 89, "their_relaxation_afterwards_kJ_per_mol": {"the rest": -29, "the ligand": -9}}, "ceilings_on_the_rate": {"method": "A rough ceiling, as no path was searched: the equilibrium constant, times the rate at which the two products would rejoin if every collision of hard spheres 5 Å across did so, and at most kT/h. A barrier to rejoining, a change of spin or the need to line up makes the real rate lower, perhaps by powers of ten. It's the forward rate alone, in the high-pressure limit, so a small molecule at a reactor's pressure can be far slower, and a surface far faster. The rates aren't checked against measurements, and an error of 10 kJ/mol changes one 8-fold at 300 °C. The methods share their entropies, whose error can be tenfold too, and isn't in the spread.", "200 °C": {"log10_of_the_rate_per_s": {"ωB97M-V": 12.2, "PBE0-D3(BJ)": 11.7, "r²SCAN-D4": 11.6, "ωB97M(2)": 12.1, "CCSD(T)": 12.7}, "spread_across_methods_in_powers_of_ten": 1.1, "in_ωB97M-V": {"set_by": "the products' parting", "ΔH_kJ_per_mol": 37, "log10_of_the_prefactor_of_exp(−ΔH/RT)_per_s": 16.3}}, "300 °C": {"log10_of_the_rate_per_s": {"ωB97M-V": 13.0, "PBE0-D3(BJ)": 12.6, "r²SCAN-D4": 12.5, "ωB97M(2)": 12.9, "CCSD(T)": 13.1}, "spread_across_methods_in_powers_of_ten": 0.6, "at the cap that kT/h sets": ["CCSD(T)"], "in_ωB97M-V": {"set_by": "the products' parting", "ΔH_kJ_per_mol": 35, "log10_of_the_prefactor_of_exp(−ΔH/RT)_per_s": 16.2}}, "400 °C": {"log10_of_the_rate_per_s": {"ωB97M-V": 13.1, "PBE0-D3(BJ)": 13.1, "r²SCAN-D4": 13.1, "ωB97M(2)": 13.1, "CCSD(T)": 13.1}, "spread_across_methods_in_powers_of_ten": 0.1, "at the cap that kT/h sets": ["ωB97M-V", "PBE0-D3(BJ)", "ωB97M(2)", "CCSD(T)"]}}, "species": [{"species": "SnF4(AsH3)", "name": "(arsine)tetrafluorotin", "formula": "H3AsF4Sn", "spin": "singlet", "starts_relaxed": {"by the learned potential": 32, "by DFT, until clearly higher": 3}, "in_PBE0-D3(BJ)": {"bonds_to_the_centre": [{"ligand": "F", "count": 1, "distances_Å": {"Sn–F": 1.89}, "bond_order": 0.63, "relaxed_force_constant_N_per_m": 414, "ligand's_intrinsic_charge_e": -0.58}, {"ligand": "F", "count": 3, "distances_Å": {"Sn–F": 1.906}, "bond_order": 0.59, "relaxed_force_constant_N_per_m": 365, "ligand's_intrinsic_charge_e": -0.59}, {"ligand": "AsH3", "count": 1, "distances_Å": {"Sn–As": 2.819}, "bond_order": 0.42, "relaxed_force_constant_N_per_m": 46, "ligand's_intrinsic_charge_e": 0.3}], "angles_degrees": {"As–Sn–F": [80, 180], "F–Sn–F": [100, 117]}, "centre's_charge_e": {"intrinsic": 2.06, "Bader": 2.63}, "dipole_moment_D": 5.88, "highest_filled_level_eV": -9.47, "orbital_gap_eV": 6.84, "zero_point_energy_kJ_per_mol": 84.9, "entropy_at_298_K_J_per_mol_K": 419, "strongest_harmonic_infrared_bands_[cm⁻¹,km/mol]": [[204, 172], [646, 193], [656, 113], [886, 83], [2311, 41]], "atoms_Å": "Sn 0.000 0.000 0.000; F -0.965 -0.257 -1.605; F 1.366 -1.308 -0.236; F -1.373 -0.391 1.263; F 0.495 1.828 -0.216; As 1.439 0.383 2.394; H 0.964 1.429 3.357; H 1.568 -0.768 3.346; H 2.881 0.782 2.307"}}, {"species": "SnF4", "name": "tin tetrafluoride", "formula": "F4Sn", "spin": "singlet", "starts_relaxed": {"by the learned potential": 16, "by DFT, until clearly higher": 3}, "in_PBE0-D3(BJ)": {"bonds_to_the_centre": [{"ligand": "F", "count": 4, "distances_Å": {"Sn–F": 1.878}, "bond_order": 0.66, "relaxed_force_constant_N_per_m": 445, "ligand's_intrinsic_charge_e": -0.56}], "angles_degrees": {"F–Sn–F": [109, 110]}, "centre's_charge_e": {"intrinsic": 2.25, "Bader": 2.73}, "dipole_moment_D": 0.01, "highest_filled_level_eV": -12.44, "orbital_gap_eV": 8.8, "zero_point_energy_kJ_per_mol": 21.2, "entropy_at_298_K_J_per_mol_K": 325, "strongest_harmonic_infrared_bands_[cm⁻¹,km/mol]": [[183, 129], [686, 277]], "atoms_Å": "Sn 0.000 0.000 0.000; F -1.340 -0.125 -1.311; F -0.674 0.909 1.499; F 1.472 0.939 -0.695; F 0.541 -1.726 0.506"}}, {"species": "AsH3", "name": "arsine", "formula": "H3As", "smiles": "[AsH3]", "spin": "singlet"}], "run_times": ["search over shapes, conformers and spins, with the learned potential OrbMol-v2, 3 runs (4 to 9 atoms): 16 to 53 s each on 4 vCPUs (AMD EPYC).", "PBE0-D3(BJ) relaxations and vibrations, in the DFT code, 3 runs (4 to 9 atoms): 25 to 546 s each on 4 vCPUs (AMD EPYC).", "single points in four functionals, with PBE0's charges and bond orders, in the DFT code, 3 runs (4 to 9 atoms): 11 to 92 s each on 4 vCPUs (AMD EPYC).", "PBE0 single points without and with spin–orbit coupling, in the DFT code, 3 runs (4 to 9 atoms): 3 to 16 s each on 4 vCPUs (AMD EPYC).", "CCSD(T) in a triple-zeta basis, and MP2 in a quadruple-zeta one, in the DFT code (9 atoms): 85 s on 16 vCPUs (AMD EPYC).", "CCSD(T) in a triple-zeta basis, and MP2 in a quadruple-zeta one, in the DFT code (5 atoms): 23 s on 8 vCPUs (AMD EPYC).", "CCSD(T) in a triple-zeta basis, and MP2 in a quadruple-zeta one, in the DFT code (4 atoms): 5 s on 4 vCPUs (AMD EPYC).", "PBE0-D3(BJ) single points of the two unrelaxed fragments, in the DFT code (5 atoms): 7 s on 4 vCPUs (AMD EPYC)."]}